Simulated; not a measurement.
{"formula": "C12H10CuIN6", "space_group": "P-1", "property": "effective masses", "method": {"name": "r²SCAN+rVV10 without spin–orbit coupling or phonons, as the bare bands' conductivity masses, averaged over each edge's carriers at 300 K", "program": "The DFT code and BoltzTraP2 26.3.1"}, "notes": ["A carrier's mass is the harmonic mean over directions.", "The distance to the next band is the least at one k-point, among the states within 0.1 eV of the edge.", "A density-of-states mass gives the effective density of states at 300 K, and can lie under the conductivity mass where a band isn't parabolic.", "Spin–orbit coupling on its heavy atoms can change the masses markedly.", "Values are capped at 50 mₑ. A heavier mass is only rough, and the interpolation's noise can make it far too light.", "Coordinates of k are in the reciprocal axes of the conventional cell.", "The remaining notes are on the crystal's structure and ground state.", "r²SCAN binds monovalent Cu in halides too weakly against divalent Cu and the metal, by 0.3 to 0.5 eV for each Cu atom in our tests against measurement. So it makes the real CuCl, CuBr and CuI unstable, and halides with less Cu too stable.", "r²SCAN+rVV10 puts Cu's and Ag's filled d levels too high, so such a compound's gap is typically 0.6 to 1.1 eV too narrow, and can close."], "caution": "Some of these results are doubtful; see the notes after them.", "values": {"electron_mass_mₑ": 3.6, "electron_masses_by_direction_mₑ": {"at 19° from the normal to the ab plane": 1.8, "at 16° from a": 5.7, "at 21° from b": 11}, "electron_density_of_states_mass_mₑ": 4.0, "effective_density_of_conduction_states_at_300_K_per_cm3": 2e+20, "conduction_bottom_at": "zone-boundary point k = (0, 0, 0.5)", "distance_to_the_next_conduction_band_eV": 0.09, "hole_mass_mₑ": "over 50", "hole_masses_by_direction_mₑ": {"at 12° from [011]": "over 50", "at 10° from [01−1]": "over 50", "at 11° from the normal to the bc plane": "over 50"}, "hole_density_of_states_mass_mₑ": 23, "effective_density_of_valence_states_at_300_K_per_cm3": 2.7e+21, "valence_top_at": "zone-boundary point k = (0.5, 0.5, 0)", "distance_to_the_next_valence_band_eV": 0.03}, "structure": {"cell": {"a": 8.018, "b": 8.976, "c": 10.096, "alpha": 74.92, "beta": 74.41, "gamma": 65.48}, "sites": [["Cu", "2i", 0.04, 0.499, 0.1184], ["C", "2i", 0.1194, 0.8091, 0.1079], ["C", "2i", 0.1776, 0.4423, 0.3652], ["C", "2i", 0.2048, 0.921, 0.6099], ["C", "2i", 0.1858, 0.6038, 0.2998], ["C", "2i", 0.1855, 0.9053, 0.1516], ["C", "2i", 0.2105, 0.1978, 0.4906], ["C", "2i", 0.266, 0.7803, 0.7083], ["C", "2i", 0.2674, 0.049, 0.5951], ["C", "2i", 0.2543, 0.6925, 0.3514], ["C", "2i", 0.2545, 0.8452, 0.2752], ["C", "2i", 0.3857, 0.7719, 0.7896], ["C", "2i", 0.4384, 0.9067, 0.7691], ["N", "2i", 0.1013, 0.3694, 0.3121], ["N", "2i", 0.1244, 0.2159, 0.389], ["N", "2i", 0.1198, 0.6611, 0.1787], ["N", "2i", 0.2441, 0.3387, 0.4795], ["N", "2i", 0.331, 0.3728, 0.565], ["N", "2i", 0.3829, 0.0418, 0.6734], ["H", "2i", 0.0664, 0.849, 0.0113], ["H", "2i", 0.1086, 0.9316, 0.5478], ["H", "2i", 0.1862, 1.0236, 0.0894], ["H", "2i", 0.218, 0.6794, 0.7239], ["H", "2i", 0.2275, 0.4477, 0.6302], ["H", "2i", 0.3102, 0.6411, 0.4466], ["H", "2i", 0.3075, 0.9171, 0.3121], ["H", "2i", 0.3864, 0.2603, 0.6271], ["H", "2i", 0.4357, 0.6644, 0.8684], ["H", "2i", 0.4701, 0.0944, 0.1682], ["I", "2i", 0.2928, 0.3409, 0.9319]], "relaxed_in": "r²SCAN+rVV10", "starting_structure": "a measured one from the Crystallography Open Database"}, "ground_state": {"method": "r²SCAN+rVV10", "program": "dft", "energy_above_hull_meV_per_atom": 248, "magnetic_order": "none"}, "notes_on_the_results": {"notes": ["Holes, whose edge lies at the zone-boundary point k = (0.5, 0.5, 0): 180 mₑ at 12° from [011], 260 at 10° from [01−1] and 1100 at 11° from the normal to the bc plane, with a harmonic mean of 300. Their density-of-states mass, with all bands and valleys, is 22.6 mₑ. At the edge's own wavevector, the next band lies 0.06 eV lower. Among the states within 0.1 eV of the edge, that vertical distance falls to about 0.03 eV.", "HSE06 puts the valence top at zone-boundary point k = (0.5, 0.5, 0.5), so the holes' masses may differ from these.", "The gap of these bands, 1.21 eV, is well under HSE06's with spin–orbit coupling, 2.21, so their edges may be other states than the real ones, or have other shapes.", "The remaining notes are on the crystal's structure and ground state.", "Its volume ends 7% smaller and its cell's a ends 6% shorter than in the measured structure from which it began. The calculation leaves out thermal and zero-point expansion."], "on_the_method": {"known_error": "We have no test on crystals of molecules or on bands as narrow as its electrons' and holes', whose masses depend strongly on the functional, and whose real carriers often hop as small polarons."}}, "run_times": {"this_property": ["r²SCAN+rVV10 single point with band energies, 6 runs (60 atoms, 18 k-points): from 13 s (bands at 39 k-points) to 1.9 min (bands at 320 k-points) on 16 vCPUs, summing to 4.9 min.", "BoltzTraP2, band interpolation and Boltzmann transport (60 atoms, 7 bands, 357 irreducible k-points): 4 s on 4 vCPUs (Intel Xeon).", "Together these used 78 vCPU-minutes."]}}